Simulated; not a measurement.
{"formula": "K3Pa2NpN6", "space_group": "C2/m", "property": "relaxed structure and formation energy", "method": {"name": "r²SCAN", "program": "dft", "known_error": "On compounds of Pa to Cm in our tests, with or without rVV10, it missed over 50 measured formation enthalpies by 0.07 to 0.08 eV per atom and 147 volumes by 2.2% on average. Its competing phases and elements may have used any of our builds."}, "notes": ["A learned potential took the relaxation's first steps, and DFT finished it. No distortion of lower symmetry was looked for, except any that an order of spins or orbitals brings, so the crystal may be unstable against one.", "The values with spin–orbit coupling rest on a further run, with no atom moved and the spins started along c. All the others leave it out. With Pa to Cm we haven't tested the coupling's effect on the formation energy against measurement, and it can differ much between functionals and between programs.", "In our tests the cohesive energies of Th to Cm missed by up to 1 eV per atom.", "A label such as K1 counts that element's sites, in the structure's order.", "The formation energy is relative to bcc K, tetragonal Pa, α-Np and N₂ molecules.", "Our list of phases has no other structure of this formula, so none was compared.", "Few compounds of Pa have been made, so a missing competing phase is likelier than usual.", "A partly filled 5f shell has several states in r²SCAN, and a calculation can end in one that is up to 0.1 eV per atom above the lowest, with another gap and another ranking of the magnetic orders.", "The moments on neptunium are the spins alone, without the orbital moment, which opposes the spin and is usually as large or larger. The real moments on neptunium, and their order, may be quite different, or they may vanish.", "Protactinium and neptunium have no stable isotopes, so this crystal is radioactive.", "With spin–orbit coupling a gap in r²SCAN is usually too narrow, so it needn't be nearer the real one than the gap without.", "r²SCAN can choose the wrong magnetic order, or give one to a crystal that really has none."], "structure": {"cell": {"a": 6.245, "b": 10.654, "c": 6.729, "beta": 108.8}, "sites": [["K", "2a", 0, 0, 0], ["K", "4g", 0, 0.3356, 0], ["Pa", "4h", 0, 0.1652, 0.5], ["Np", "2d", 0, 0.5, 0.5], ["N", "4i", 0.2142, 0, 0.6643], ["N", "8j", 0.2147, 0.3373, 0.659]], "relaxed_in": "r²SCAN", "before_relaxation": {"source": "a calculated one from the Alexandria database", "space_group": "C2/m", "cell": {"a": 6.211, "b": 10.762, "c": 6.737, "beta": 107.89}, "sites": [["K", "2a", 0, 0, 0], ["K", "4g", 0, 0.3357, 0], ["Pa", "4h", 0, 0.1667, 0.5], ["Np", "2d", 0, 0.5, 0.5], ["N", "4i", 0.2248, 0, 0.6581], ["N", "8j", 0.217, 0.3359, 0.6585]]}}, "values": {"formation_energy_eV_per_atom": -1.29, "energy_above_hull_meV_per_atom": 27, "cohesive_energy_eV_per_atom": 5.32, "band_gap_eV": 1.04, "gap_is_direct": false, "least_direct_gap_eV": 1.06, "density_g_per_cm3": 7.06, "volume_Å3_per_atom": 17.66, "magnetic_order": "antiferromagnetic", "kind_of_order_is_decided_in_this_method": true, "net_moment_μB_per_formula_unit": 0.0, "formation_energy_with_spin_orbit_eV_per_atom": -1.317, "band_gap_with_spin_orbit_eV": 0.89, "dimensions_of_bonding": 3, "is_polar": false, "nearest_neighbours_Å": {"Np–N": 2.24, "Pa–N": 2.27, "K–N": 2.96}, "neighbours": {"K1": "6 N at 2.97 Å", "K2": "6 N (2 at 2.96, 2 at 3.01 and 2 at 3.03 Å)", "Pa": "6 N (2 at 2.27, 2 at 2.32 and 2 at 2.36 Å), 3 Pa (1 at 3.52 and 2 at 3.61 Å) and 3 Np (1 at 3.57 and 2 at 3.58 Å) [PaN₆ octahedron, angles 76 to 103°]", "Np": "6 N (4 at 2.24 and 2 at 2.38 Å) and 6 Pa (2 at 3.57 and 4 at 3.58 Å) [NpN₆ octahedron, angles 78 to 102°]", "N1": "2 Pa at 2.27 Å, 1 Np at 2.38 Å and 3 K (2 at 2.96 and 1 at 2.97 Å)", "N2": "1 Np at 2.24 Å, 2 Pa at 2.32 and 2.36 Å and 3 K (1 at 2.97, 1 at 3.01 and 1 at 3.03 Å)"}, "shortest_distances_of_other_pairs_Å": {"K–K": 3.5, "K–Pa": 3.78, "K–Np": 3.78}, "lowest_mixture_of_other_formulas": [{"formula": "KPaN2", "space_group": "R-3m", "share_of_atoms": 0.667, "formation_energy_eV_per_atom": -1.409, "structure_is_from": "Alexandria"}, {"formula": "KNpN2", "space_group": "C2/m", "share_of_atoms": 0.333, "formation_energy_eV_per_atom": -1.132, "structure_is_from": "Alexandria"}], "energy_above_that_mixture_meV_per_atom": 27}, "notes_on_the_results": {"notes": ["The hull is built from a list of measured and predicted phases of these elements, in the same method. Most of those were relaxed by a learned potential and then loosely by DFT, which in a few left the potential's cell as it was. Where a further search of such a phase's structure and magnetic order ended lower and lowers the hull, that result counts.", "The lowest orders that were compared lie within 1 meV per magnetic atom of each other, so in this method the crystal would order only below about 10 K, if at all, unless other pairs of spins couple more strongly.", "Through its 6 N, Pa shares edges with 3 Pa and 3 Np. Through its 6 N, Np shares edges with 6 Pa. That count leaves out K.", "Its gap is called direct or indirect in the zone of the magnetic cell, which is twice as large as the crystal's primitive cell and folds its bands. r²SCAN puts the filled 5f levels of neptunium too high and the empty ones too low, so the real gap may be much wider than r²SCAN's.", "Spin–orbit coupling changes the gap by at most a third, and on average narrows the direct gaps by under a third of the least one, so the bands are taken not to be inverted by it."]}, "run_times": {"relaxation_and_ground_state": ["The learned potential PET-OMat, first guess at the structure, which DFT may not use (12 atoms): 7 s on 4 vCPUs (AMD EPYC).", "r²SCAN single point, 6 runs (12 atoms): from 28 s (100 k-points, light settings) to 79 s (96 k-points, spin-polarised, light settings) on 4 vCPUs (Intel Xeon), summing to 6.0 min.", "r²SCAN single point, 15 runs (spin-polarised): from 18 s (12 atoms, 128 k-points, light settings) to 3.6 min (24 atoms, 64 k-points, light settings) on 16 vCPUs, summing to 21 min.", "r²SCAN relaxation (12 atoms, 100 k-points, spin-polarised, 12 steps): 3.8 min on 16 vCPUs (Intel Xeon).", "r²SCAN single point with band energies, 3 runs (24 atoms, spin-polarised): from 71 s (18 k-points, bands at 12 k-points) to 4.3 min (90 k-points, bands at 116 k-points) on 16 vCPUs (Intel Xeon), summing to 8.4 min.", "r²SCAN+SOC single point with band energies, 2 runs (24 atoms, 18 k-points): 7.3 min (bands at 12 k-points) and 28 min (with a search for the band edges over many further k-points) on 16 vCPUs.", "Together these used 19 vCPU-hours."]}}